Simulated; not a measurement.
{"formula": "Ba2Ag2CuMgF14", "space_group": "C2/c", "property": "effective masses", "method": {"name": "r²SCAN without spin–orbit coupling or phonons, as the bare bands' conductivity masses, averaged over each edge's carriers at 300 K", "program": "The DFT code and BoltzTraP2 26.3.1"}, "notes": ["A carrier's mass is the harmonic mean over directions.", "The distance to the next band is the least at one k-point, among the states within 0.1 eV of the edge.", "The masses are averaged over magnetic domains.", "The moments are held in their order, which a real crystal may have lost at 300 K. Another order, even of nearly the same energy, can halve or double a heavy mass.", "Values are capped at 50 mₑ. A heavier mass is only rough, and the interpolation's noise can make it far too light.", "The remaining notes are on the crystal's structure and ground state.", "r²SCAN can choose the wrong magnetic order, or give one to a crystal that really has none."], "caution": "Some of these results are doubtful; see the notes after them.", "values": {"electron_mass_mₑ": "over 50", "electron_masses_by_direction_mₑ": {"along b": 30, "at 18° from the normal to the bc plane": "over 50", "at 18° from c": "over 50"}, "electron_density_of_states_mass_mₑ": 13, "effective_density_of_conduction_states_at_300_K_per_cm3": 1.2e+21, "distance_to_the_next_conduction_band_of_its_spin_eV": 0.0, "hole_mass_mₑ": "over 50", "hole_masses_by_direction_mₑ": {"along a": 45, "along b": "over 50", "along c": "over 50"}, "hole_density_of_states_mass_mₑ": 15, "effective_density_of_valence_states_at_300_K_per_cm3": 1.4e+21, "distance_to_the_next_valence_band_of_its_spin_eV": 0.0}, "structure": {"cell": {"a": 13.804, "b": 5.258, "c": 14.912, "beta": 90.15}, "sites": [["Ag", "8f", 0.113, 0.4816, 0.1274], ["Ba", "8f", 0.1884, 0.4312, 0.379], ["Cu", "4a", 0, 0, 0], ["Mg", "4e", 0, 0.948, 0.25], ["F", "8f", 0.0183, 0.3673, 0.8312], ["F", "8f", 0.0395, 0.0889, 0.3823], ["F", "8f", 0.0731, 0.3044, 0.0036], ["F", "8f", 0.1122, 0.175, 0.224], ["F", "8f", 0.1194, 0.1847, 0.5421], ["F", "8f", 0.1769, 0.3006, 0.7279], ["F", "8f", 0.2482, 0.0834, 0.9178]], "relaxed_in": "r²SCAN", "starting_structure": "a calculated one from the Materials Project"}, "ground_state": {"method": "r²SCAN", "program": "dft", "energy_above_hull_meV_per_atom": 68, "magnetic_order": "antiferromagnetic"}, "notes_on_the_results": {"notes": ["Electrons: 29.7 mₑ along b, 64 at 18° from the normal to the bc plane and 97 at 18° from c, with a harmonic mean of 50. Their density-of-states mass, with all bands and valleys, is 13.3 mₑ. At the edge's own wavevector, the next band of its spin lies 0.03 eV higher. Among the states within 0.1 eV of the edge, that vertical distance falls to zero.", "Holes: 45.2 mₑ along a, 120 along b and 220 along c, with a harmonic mean of 85. Their density-of-states mass, with all bands and valleys, is 14.5 mₑ. At the edge's own wavevector, the next band of its spin lies 0.02 eV lower. Among the states within 0.1 eV of the edge, that vertical distance falls to zero.", "The gap of these bands, 0.20 eV, is well under HSE06's, 0.68, but HSE06 can overstate the gaps of such compounds, so either may be the nearer.", "The real crystal may be a metal, without these band edges.", "The magnetic cell is twice as large as the crystal's primitive cell. That folds the bands, so the next band can be the same one, brought from another wavevector.", "The interpolation failed our checks on a uniform k-mesh of 64 points, so these masses are from one of 140, with any finer points near the band edges.", "The remaining notes are on the crystal's structure and ground state.", "The crystal's relaxation began in space group P-1 with 40 atoms in the primitive cell, and ended within 0.03 Å of the higher symmetry of space group C2/c.", "Without a U, the gap in r²SCAN of a compound with moments on an open d shell can be several times too narrow."], "on_the_method": {"known_error": "We have no test on magnets or on bands as narrow as its electrons' and holes', whose masses depend strongly on the functional, and whose real carriers often hop as small polarons."}}, "run_times": {"this_property": ["r²SCAN single point with band energies, 17 runs (80 atoms, 96 k-points, spin-polarised): from 2.9 min (bands at 36 k-points) to 19 min (bands at 104 k-points) on 16 vCPUs, summing to 2.2 h.", "BoltzTraP2, band interpolation and Boltzmann transport, 2 runs (80 atoms, 12 bands): 2 s (56 irreducible k-points) and 3 s (283 irreducible k-points) on 4 vCPUs (AMD EPYC).", "Together these used 36 vCPU-hours."]}}